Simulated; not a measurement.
{"formula": "KInSb", "space_group": "C2/m", "property": "band gap", "method": {"name": "HSE06, without phonons or spin–orbit coupling, but for the values that name the coupling", "program": "dft", "known_error": "In our tests on 27 semiconductors to which it gave under 1 eV, HSE06 missed the measured gap by 0.2 eV on average."}, "notes": ["HSE06's band edges were sought on its k-mesh, at points where the ground state's bands lie at or near their edges, and where its own levels pointed to a narrower gap. So a place that symmetry doesn't fix is usually taken from those bands, and is only rough.", "The change that spin–orbit coupling makes to the gap is from HSE06 made self-consistent with it.", "In our tests on 16 gaps under 4 eV, HSE06 with the coupling was 0.2 eV narrower than measured on average, and it can be 1 eV narrower in an ionic crystal.", "Coordinates of k are in the reciprocal axes of the conventional cell."], "caution": "The crystal's structure or ground state is in some doubt; see the notes after the results.", "structure": {"cell": {"a": 11.644, "b": 4.623, "c": 8.068, "beta": 100.62}, "sites": [["K", "4i", 0.1203, 0, 0.3173], ["In", "4i", 0.3842, 0, 0.0464], ["Sb", "4i", 0.1774, 0, 0.7696]], "relaxed_in": "r²SCAN+rVV10", "starting_structure": "a calculated one from the Open Quantum Materials Database"}, "values": {"band_gap_eV": 0.59, "gap_type": "indirect", "valence_top_at": "near k = (1, 0.04, 0)", "conduction_bottom_at": "near k = (0.61, 0, −0.18)", "least_direct_gap_eV": 0.85, "least_direct_gap_at": "near k = (0.71, 0, −0.14)", "band_gap_with_spin_orbit_eV": 0.52, "least_direct_gap_with_spin_orbit_eV": 0.75}, "ground_state": {"method": "r²SCAN+rVV10", "program": "dft", "energy_above_hull_meV_per_atom": 14, "band_gap_eV": 0.41, "band_gap_with_spin_orbit_eV": 0.36, "magnetic_order": "none"}, "notes_on_the_results": {"notes": ["At their nearest, the two edges' k-points lie 0.29 Å⁻¹ apart.", "The remaining notes are on the crystal's structure and ground state.", "The crystal lies 14 meV per atom above another structure of this formula, one from Alexandria in space group C2/m too but with its atoms arranged differently."]}, "run_times": {"this_property": ["HSE06 single point with band energies, 2 runs (6 atoms): 9 s (72 k-points, bands at 6 k-points) and 11 s (24 k-points, bands at 3 k-points) on 16 vCPUs (Intel Xeon).", "HSE06+SOC single point with band energies (6 atoms, 24 k-points, bands at 3 k-points): 66 s on 16 vCPUs (Intel Xeon).", "Together these used 23 vCPU-minutes."]}}